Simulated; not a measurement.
{"formula": "BaTeF6", "space_group": "P2_1/c", "property": "refractive index and optical absorption", "method": {"name": "r²SCAN by independent particles, moved to HSE06's gap, without excitons, local fields, phonons or spin–orbit coupling", "program": "dft", "known_error": "In our tests on 54 crystals with direct gaps over 1.2 eV, it missed the refractive index measured below the gap by 3% on average, while Abbe numbers were about a quarter too high, and absorption near the edge was often only half the measured."}, "notes": ["If p, d or f levels of Te form a band edge, spin–orbit coupling mixes them, which can brighten a weak or forbidden transition, though not one that parity forbids, and can shrink the spread between polarisations.", "The onsets rest on HSE06's gap, which is too narrow in such halides, and leave out excitons, which lower a real edge and so take back part of that error. In our tests on five, that gap lay from 1.5 eV under the measured edge of absorption to 0.3 above it.", "Coordinates of k are in the reciprocal axes of the conventional cell.", "The remaining notes are on the crystal's structure and ground state.", "The gap of a halide in r²SCAN is typically 25 to 35% too narrow, by our tests.", "With spin–orbit coupling a gap in r²SCAN is usually too narrow, so it needn't be nearer the real one than the gap without."], "caution": "Some of these results are doubtful; see the notes after them.", "structure": {"cell": {"a": 4.675, "b": 12.77, "c": 8.638, "beta": 101.3}, "sites": [["Ba", "4e", 0.1531, 0.0056, 0.2889], ["Te", "4e", 0.41, 0.7253, 0.5368], ["F", "4e", 0.1376, 0.6016, 0.4901], ["F", "4e", 0.2226, 0.1942, 0.4505], ["F", "4e", 0.213, 0.7047, 0.8348], ["F", "4e", 0.2947, 0.5518, 0.0855], ["F", "4e", 0.3557, 0.1179, 0.8259], ["F", "4e", 0.428, 0.1543, 0.1196]], "relaxed_in": "r²SCAN", "starting_structure": "a guess, made by putting other elements into another crystal's structure, and relaxing or resizing it with learned potentials"}, "values": {"refractive_index_at_long_wavelengths": 1.61, "electronic_permittivity": 2.6, "refractive_index_at_589_nm": 1.63, "refractive_index_at_589_nm_by_polarisation": {"at 34° from c": 1.6, "along b": 1.64, "at 46° from a": 1.65}, "birefringence_at_long_wavelengths": 0.051, "birefringence_at_589_nm": 0.054, "abbe_number": 51, "onset_of_direct_absorption_at_1_per_μm_eV": 6.68, "onset_above_band_gap_eV": 0.02, "onset_of_direct_absorption_at_10_per_μm_eV": 6.74, "direct_absorption_at_589_nm_per_μm": 0, "efficiency_of_an_ideal_solar_cell_0.5_μm_thick_by_direct_absorption_percent": 0.0}, "ground_state": {"method": "r²SCAN", "program": "dft", "energy_above_hull_meV_per_atom": 0, "magnetic_order": "none"}, "notes_on_the_results": {"notes": ["Every transition is moved up by 0.93 eV, which makes the least direct gap 6.65 eV, as in HSE06. That is also its band gap.", "The transition across r²SCAN's least direct gap, at the zone-boundary point k = (0.5, 0, 0), is forbidden or nearly so: its Kane energy 2|p|²/m is under 0.01 eV. The first transition at that point whose mean Kane energy is 1 eV or more lies 0.06 eV higher. But absorption is strong just above that gap, so the transition across the least direct gap doesn't describe the edge.", "Some polarisation reaches 1 per μm at 6.66 eV, and at 6.85 eV all of them do, a spread of 0.19 eV. The first polarisation lies along c and the last along b, 90° apart.", "Up to 14 eV, the mean ε₂, smoothed by 0.1 eV, has peaks of 4.0 at 8.1 eV, 1.5 at 9.1 eV, 2.4 at 11.3 eV and 2.9 at 12.6 eV.", "Spin–orbit coupling, which is left out, narrows the least direct gap by 0.15 eV, and may move the onsets by as much.", "The remaining notes are on the crystal's structure and ground state.", "The ground state's band edges weren't searched for again with spin–orbit coupling, so its gap with that may be too wide."]}, "run_times": {"this_property": ["HSE06 single point with band energies (32 atoms, 12 k-points, bands at 6 k-points): 31 s on 16 vCPUs (AMD EPYC).", "r²SCAN single point with independent-particle optics (32 atoms, 48 k-points, 24-point k-mesh for the optics, 268 bands, k·p interpolation between the k-points): 60 s on 16 vCPUs (AMD EPYC).", "r²SCAN single point with independent-particle optics (32 atoms, 48 k-points, 1 k-point for the optics, 90 empty bands): 24 s on 16 vCPUs (AMD EPYC).", "Together these used 31 vCPU-minutes."]}}